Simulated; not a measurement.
{"formula": "PrNi2As2", "space_group": "P4/nmm", "property": "relaxed structure and formation energy", "method": {"name": "r²SCAN", "program": "our DFT code", "known_error": "On compounds of trivalent lanthanides with 4f in the core in our tests, it missed measured volumes by 1.5% and five formation enthalpies by 0.1 eV per atom on average. Its competing phases and elements may have used one too. Put on one zero, their energies agreed within 0.13 meV per atom in nine of ten, but about one magnetic run in fifty ended in another state."}, "notes": ["A learned potential took the relaxation's first steps, and DFT finished it. No distortion of lower symmetry was looked for, except any that an order of spins or orbitals brings, so the crystal may be unstable against one.", "The hull is built from a list of measured and predicted phases of these elements, in the same method. Most of those were relaxed by a learned potential and then loosely by DFT, which in a few left the potential's cell as it was.", "The states at the Fermi level are averaged over about 0.1 eV.", "A label such as Ni1 counts that element's sites, in the structure's order.", "The formation energy is relative to double hcp Pr, ferromagnetic fcc Ni and black As (not its usual form).", "Pr is calculated as trivalent, with its 4f electrons held in the core, so their moment and levels are left out. Its PAW file is pslibrary's, regenerated with an added f projector that was set by agreement with VASP.", "Holding 4f in the core leaves false steps in formation energy from one lanthanide to the next. The energy above the hull mostly cancels these steps. A frozen 4f shell overstates the lanthanides' contraction. In our r²SCAN tests against measured cells, insulators' volumes were typically 2% too large with Pr or Nd and 1 to 2% too small with Dy to Tm, against 0.5% too large with Y, La or Lu."], "caution": "Some of these results are doubtful; see the notes after them.", "structure": {"origin_choice": 2, "cell": {"a": 4.216, "c": 9.408}, "sites": [["Pr", "2c", 0.25, 0.25, 0.2474], ["Ni", "2a", 0.75, 0.25, 0], ["Ni", "2c", 0.25, 0.25, 0.6162], ["As", "2b", 0.75, 0.25, 0.5], ["As", "2c", 0.25, 0.25, 0.8721]], "relaxed_in": "r²SCAN", "before_relaxation": {"source": "a calculated one from the Materials Project", "space_group": "P4/nmm", "origin_choice": 2, "cell": {"a": 4.215, "c": 9.412}, "sites": [["Pr", "2c", 0.25, 0.25, 0.248], ["Ni", "2a", 0.75, 0.25, 0], ["Ni", "2c", 0.25, 0.25, 0.6163], ["As", "2b", 0.75, 0.25, 0.5], ["As", "2c", 0.25, 0.25, 0.8717]]}}, "values": {"formation_energy_eV_per_atom": -0.883, "energy_above_hull_meV_per_atom": 0, "band_gap_eV": 0.0, "states_at_fermi_level_per_eV_per_atom": 0.35, "unenhanced_sommerfeld_coefficient_mJ_per_K2_per_mol_of_atoms": 0.82, "density_g_per_cm3": 8.11, "volume_Å3_per_atom": 16.72, "magnetic_order_without_4f_moments": "none", "dimensions_of_bonding": 3, "is_polar": false, "nearest_neighbours_Å": {"Ni–As": 2.37, "Pr–Ni": 3.14}, "neighbours": {"Pr": "8 Ni (4 at 3.14 and 4 at 3.25 Å) and 8 As (4 at 3.18 and 4 at 3.19 Å) [1 more As at 3.53 Å]", "Ni1": "4 As at 2.43 Å, 4 Ni at 2.98 Å and 4 Pr at 3.14 Å [NiAs₄ tetrahedron, angles 104 to 121°]", "Ni2": "5 As (4 at 2.37 and 1 at 2.41 Å) and 4 Pr at 3.25 Å [distorted NiAs₅ square pyramid]", "As1": "4 Ni at 2.37 Å and 4 Pr at 3.18 Å", "As2": "5 Ni (1 at 2.41 and 4 at 2.43 Å) and 4 Pr at 3.19 Å"}, "lowest_mixture_of_other_formulas": [{"formula": "PrNi5As3", "space_group": "Cmcm", "share_of_atoms": 0.5, "formation_energy_eV_per_atom": -0.603, "structure_is_from": "Alexandria"}, {"formula": "PrAs", "space_group": "Fm-3m", "share_of_atoms": 0.289, "formation_energy_eV_per_atom": -1.77, "structure_is_from": "the Materials Project"}, {"formula": "Ni11As8", "space_group": "P4_12_12", "share_of_atoms": 0.211, "formation_energy_eV_per_atom": -0.309, "structure_is_from": "the Materials Project"}], "energy_above_that_mixture_meV_per_atom": -5}, "notes_on_the_results": {"notes": ["Learned potentials relaxed some other structures of this formula and put them higher, and DFT didn't calculate them, so one may still be lower. The nearest is in space group I4/mmm, and is estimated to lie about 30 meV per atom higher.", "The relaxed crystal is itself among the listed phases, one from the Materials Project, and the Materials Project or the COD lists a sample in its space group.", "No lower state came from starting with parallel or opposed spins."]}, "run_times": {"relaxation_and_ground_state": ["The learned potential PET-OMat, first guess at the structure, which DFT may not use (10 atoms): 14 s on 4 vCPUs (AMD EPYC).", "Our DFT code, r²SCAN single point, 12 runs: from 6 s (10 atoms, 196 k-points, light settings) to 55 s (20 atoms, 108 k-points, spin-polarised, light settings) on 4 vCPUs, summing to 4.2 min.", "Our DFT code, r²SCAN relaxation, 2 runs (10 atoms): 16 s (256 k-points, 5 steps) and 33 s (576 k-points, 4 steps) on 4 vCPUs.", "Our DFT code, r²SCAN single point with band energies (10 atoms, 294 k-points, bands at 144 k-points): 20 s on 4 vCPUs (AMD EPYC).", "Together these used 22 vCPU-minutes."]}}